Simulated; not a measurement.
{"material": "amorphous Sb₄₅Te₅₅", "family": "selector and phase-change alloys", "design": {"base": "Sb", "second": "Te", "second_percent": 55, "third": null, "third_percent": 0, "fourth": null, "fourth_percent": 0}, "nominal_atomic_percent": {"Sb": 45.0, "Te": 55.0}, "method": "One cell of this glass, which learned potentials quenched from the melt and DFT then relaxed. One cell's values scatter about the glass's. The melts were cooled under a load, which was chosen to bring six trial glasses near their measured densities. So fast a quench leaves more disorder than a real glass has, and the composition may really crystallise or unmix. The cells were relaxed in r²SCAN+rVV10 at one k-point, without spin, first by VASP and then more tightly by our DFT code, which moved this cell's atoms by up to 0.14 Å. The density, the neighbours, the spectrum and HSE06's levels are our DFT code's, of the cells as it left them. The moduli, the formation energy and any dielectric constant are VASP's, of the cells as VASP had left them. A cell counts as relaxed if no force is over 0.15 eV/Å. A learned potential proposes how the ions follow a strain or a field, and directions in which it slides are pinned. That can leave one cell's modulus a fifth too high. The moduli are Voigt's averages, an upper bound. Neighbours are counted within 0.4 Å of the sum of their covalent radii but not across four-membered rings, and their means are over the atoms. The mean bond length averages each kind of bond's median. The formation energy is from the elements' crystals and molecules, whose runs had their own cutoff and k-meshes, with no correction. The electrons' responses are plain r²SCAN's. The spectrum is our DFT code's, of independent electrons on a 2×2×2 mesh, with the empty bands raised by HSE06's shift. Tauc's line is fitted where α is 100,000 to 400,000 per cm. The index is at 1550 nm, from that spectrum alone. The index leaves out the defects' absorption, below the Tauc gap or under 0.25 eV in r²SCAN. From that cut up to the foot of the range of Tauc's fit, or to 0.2 eV above the cut if that is higher, ε₂ is capped by a curve of Tauc's form, (1 − cut/E)², which is scaled to meet the spectrum there, so that ε₂ falls to zero with no step. That shape is a choice. The cut, and the share of ε₂ that the cap keeps, are the whole glass's. A nearly gapless cell's index can be a fifth from the others'. In plain r²SCAN this cell's gap is 0.34 eV at Γ, but 0.25 eV on the spectrum's mesh, so a gap at Γ overstates its band gap.", "check_against_measurements": {"summary": "Against measurements on chalcogenide films and glasses, this method's mean error, and its root-mean-square error in a change, were: density 3% low and 4% (32 cases, and 1 with no value); Young's modulus 14% low and 20% (32 cases); index 7% high and 11% (18 cases); dielectric constant κ 4% high and 24% (8 cases, and 2 with no value); Tauc gap 22% low and 29% (27 cases). Over amorphous materials of all sorts, they were 1% high and 2% for 50 bond lengths, and 1% high and 13% for 53 coordination numbers. Between like materials the Tauc gap did no better than predicting no change. There were too few cases to judge dielectric constant κ. No formation energy or thermal conductivity was compared. The check didn't have the cap on the spectrum, or our DFT code's relaxation, spectra and levels, so the errors with those are untested.", "properties": {"density": {"bar": "met", "least_change_taken_as_resolved": "10%"}, "Young's modulus": {"bar": "missed, with an error in a change of 20%, against a bar of 13% and 44% for predicting no change", "least_change_taken_as_resolved": "22%"}, "refractive index": {"bar": "missed, with an error in a change of 11%, against a bar of 3.5% and 22% for predicting no change", "least_change_taken_as_resolved": "13%"}, "mean bond length": {"bar": "missed, with an error in a change of 2.7% among films, against a bar of 2% and 22% for predicting no change", "least_change_taken_as_resolved": "4%"}, "mean coordination number": {"bar": "missed, with an error in a change of 13% (15% among films), against a bar of 10% and 69% for predicting no change", "least_change_taken_as_resolved": "17%"}}, "failed": {"Tauc gap, between like materials": "an error in a change of 29%, against a bar of 9% and 24% for predicting no change"}}, "atoms_in_the_cell": {"Sb": 46, "Te": 56}, "density_g_per_cm3": 5.835, "youngs_modulus_gpa": null, "mean_coordination": 2.529, "mean_bond_length_angstrom": 2.87, "formation_energy_ev_per_atom": 0.02, "refractive_index": 4.756, "tauc_gap_ev": 0.731, "bulk_modulus_gpa": null, "shear_modulus_gpa": null, "hse06_gap_between_levels_at_gamma_ev": 0.548, "failures": ["It gave no response to a field. As VASP had left it, its gap in r²SCAN is under 0.25 eV, which is too narrow for a finite field."], "structure_from_the_learned_potential": {"cubic_cell_side_angstrom": 15.155, "positions_angstrom": {"Sb": [[14.893, 2.571, 10.19], [13.814, 6.703, 12.497], [8.028, 12.991, 2.078], [7.916, 11.664, 13.249], [11.928, 12.979, 5.793], [14.177, 9.99, 1.461], [5.882, 5.593, 0.752], [13.712, 10.282, 4.471], [5.36, 4.829, 5.321], [4.006, 5.947, 9.323], [9.604, 5.728, 3.751], [12.392, 4.711, 6.835], [10.395, 6.833, 10.274], [6.127, 9.684, 14.476], [8.368, 8.819, 3.189], [0.063, 10.683, 7.399], [6.428, 12.566, 7.732], [4.048, 12.366, 6.093], [1.758, 4.397, 1.63], [9.676, 0.381, 14.452], [0.679, 14.656, 12.458], [7.115, 3.595, 10.076], [13.084, 12.293, 9.75], [2.749, 7.788, 7.371], [10.963, 2.535, 11.063], [7.787, 9.351, 6.03], [4.79, 9.737, 9.719], [13.504, 7.233, 5.595], [2.612, 3.483, 12.405], [9.954, 6.19, 7.416], [12.083, 4.47, 0.302], [6.921, 1.108, 11.623], [0.536, 4.072, 7.839], [11.337, 9.041, 1.137], [11.059, 3.375, 4.589], [0.112, 12.878, 3.924], [13.318, 12.789, 0.513], [3.831, 1.459, 0.295], [7.376, 2.11, 2.511], [12.086, 10.182, 12.973], [15.142, 4.563, 4.005], [2.817, 8.21, 2.319], [3.652, 1.697, 10.368], [3.322, 11.455, 12.959], [3.914, 14.164, 1.921], [9.586, 0.082, 8.29]], "Te": [[1.448, 5.52, 10.857], [0.193, 7.28, 1.99], [2.556, 11.808, 8.483], [0.951, 12.007, 11.556], [3.565, 7.005, 14.998], [15.113, 7.745, 8.18], [1.433, 0.228, 9.499], [11.283, 8.611, 6.739], [2.075, 0.283, 3.769], [3.47, 14.875, 12.957], [0.801, 13.56, 0.119], [8.848, 5.013, 11.837], [5.952, 6.849, 3.348], [6.456, 8.223, 11.493], [10.636, 0.33, 5.604], [11.237, 7.003, 13.594], [9.008, 4.476, 1.308], [6.441, 6.316, 7.511], [12.422, 13.031, 12.394], [6.738, 0.185, 7.838], [5.279, 12.249, 11.011], [9.767, 0.543, 2.203], [14.681, 4.623, 14.189], [12.106, 6.751, 2.767], [3.415, 3.477, 7.987], [4.209, 3.341, 2.67], [1.045, 1.711, 0.727], [7.86, 7.555, 14.995], [2.129, 10.8, 1.381], [6.06, 14.712, 3.637], [8.231, 12.127, 5.57], [13.152, 2.921, 2.578], [2.548, 6.02, 5.217], [3.18, 0.116, 6.284], [5.007, 9.492, 5.708], [14.601, 13.774, 6.556], [6.65, 13.714, 14.8], [7.692, 2.366, 14.078], [5.21, 4.484, 12.558], [15.127, 2.29, 5.744], [12.767, 4.75, 10.414], [10.645, 12.232, 8.303], [9.932, 11.736, 0.056], [8.829, 9.299, 10.566], [12.657, 9.49, 10.285], [14.716, 9.446, 13.787], [6.254, 10.563, 2.181], [12.769, 0.762, 9.583], [10.727, 10.719, 3.373], [7.837, 3.028, 5.143], [9.306, 14.843, 11.369], [9.495, 3.011, 8.461], [2.854, 8.918, 11.614], [1.415, 10.13, 5.001], [12.082, 1.92, 13.967], [13.004, 14.297, 2.888]]}}, "structure_relaxed_by_dft": {"cubic_cell_side_angstrom": 15.365, "positions_angstrom": {"Sb": [[14.807, 2.632, 10.473], [14.286, 6.986, 12.489], [8.152, 13.088, 1.844], [7.687, 12.423, 13.055], [11.909, 13.191, 5.866], [14.176, 10.502, 1.676], [6.491, 5.806, 0.885], [13.735, 10.574, 4.532], [6.044, 4.758, 5.381], [3.992, 5.93, 9.619], [10.077, 5.993, 3.703], [12.378, 3.878, 6.655], [10.376, 7.063, 10.538], [6.368, 9.83, 14.942], [8.309, 8.878, 3.422], [0.357, 11.142, 7.849], [6.54, 12.695, 7.658], [4.191, 12.719, 5.976], [2.278, 4.574, 1.361], [10.08, 0.376, 14.542], [0.373, 15.023, 12.86], [7.124, 3.895, 10.592], [12.985, 12.629, 9.973], [2.415, 7.459, 7.517], [10.994, 2.703, 11.166], [7.776, 9.482, 6.231], [4.931, 9.942, 10.041], [13.552, 6.455, 5.825], [2.931, 3.104, 12.506], [9.98, 5.909, 7.778], [12.495, 4.452, 0.019], [6.712, 1.412, 12.143], [0.89, 3.354, 8.095], [11.304, 9.292, 0.891], [11.266, 3.378, 4.036], [0.184, 12.912, 4.271], [13.104, 13.21, 0.941], [3.923, 1.348, 0.21], [7.578, 1.933, 2.477], [12.605, 10.368, 13.125], [0.646, 5.175, 3.726], [2.994, 8.817, 2.492], [3.911, 1.416, 10.348], [2.382, 11.147, 12.987], [3.827, 14.511, 2.103], [9.683, 15.331, 8.492]], "Te": [[1.678, 5.12, 10.986], [0.497, 7.548, 2.097], [2.843, 12.277, 8.424], [0.608, 12.651, 11.367], [4.057, 8.164, 15.233], [15.152, 6.393, 8.189], [1.389, 0.645, 9.31], [11.418, 8.134, 6.599], [2.13, 0.545, 3.985], [3.187, 14.934, 13.298], [0.318, 13.879, 0.053], [9.11, 5.153, 12.26], [6.059, 6.981, 3.442], [6.397, 8.311, 11.917], [10.762, 0.366, 5.892], [11.717, 7.396, 13.496], [9.072, 4.578, 1.429], [7.22, 6.414, 7.45], [11.889, 13.176, 12.442], [6.935, 0.083, 7.744], [4.741, 12.303, 11.564], [9.971, 0.373, 2.07], [15.041, 4.868, 14.24], [12.303, 7.058, 2.353], [4.508, 3.417, 8.376], [4.715, 3.551, 2.474], [1.242, 1.975, 0.797], [8.412, 7.918, 15.314], [1.678, 11.2, 1.651], [6.18, 14.854, 3.588], [8.272, 12.227, 5.488], [13.678, 3.459, 2.42], [3.018, 5.818, 5.333], [3.706, 0.284, 6.203], [4.981, 9.556, 6.057], [14.65, 13.7, 6.911], [6.327, 13.832, 15.12], [8.085, 2.374, 14.409], [5.281, 4.5, 13.023], [14.733, 2.458, 5.886], [12.722, 4.811, 10.41], [10.643, 12.321, 8.365], [9.717, 11.957, 14.972], [8.735, 9.443, 10.988], [12.867, 9.785, 10.41], [15.273, 9.357, 13.963], [6.332, 10.708, 2.397], [12.759, 0.833, 9.716], [10.723, 10.914, 3.107], [8.291, 2.972, 5.102], [8.675, 14.787, 11.584], [9.318, 2.899, 8.784], [2.423, 9.086, 11.066], [1.05, 9.923, 5.408], [12.482, 1.835, 14.077], [13.484, 14.669, 3.324]]}}, "structure_as_vasp_had_left_it": {"cubic_cell_side_angstrom": 15.361, "positions_angstrom": {"Sb": [[14.815, 2.643, 10.483], [14.315, 6.972, 12.491], [8.117, 13.094, 1.86], [7.67, 12.4, 13.057], [11.939, 13.184, 5.823], [14.212, 10.477, 1.674], [6.444, 5.835, 0.848], [13.74, 10.566, 4.536], [6.011, 4.754, 5.4], [4.003, 5.953, 9.656], [10.057, 5.996, 3.704], [12.38, 3.906, 6.661], [10.406, 7.089, 10.541], [6.321, 9.816, 14.925], [8.292, 8.865, 3.403], [0.34, 11.17, 7.86], [6.541, 12.686, 7.647], [4.176, 12.746, 5.977], [2.187, 4.544, 1.372], [10.028, 0.338, 14.528], [0.404, 15.019, 12.816], [7.155, 3.919, 10.56], [12.963, 12.646, 9.967], [2.426, 7.466, 7.511], [10.999, 2.703, 11.159], [7.756, 9.472, 6.219], [4.951, 10.001, 9.976], [13.553, 6.496, 5.821], [2.978, 3.161, 12.583], [9.988, 5.934, 7.781], [12.451, 4.382, 15.347], [6.716, 1.431, 12.114], [0.915, 3.384, 8.107], [11.375, 9.297, 0.917], [11.226, 3.366, 4.057], [0.213, 12.908, 4.255], [13.133, 13.177, 0.889], [3.895, 1.383, 0.227], [7.539, 1.967, 2.465], [12.7, 10.375, 13.13], [0.572, 5.141, 3.765], [3.011, 8.763, 2.531], [3.913, 1.407, 10.439], [2.396, 11.124, 12.98], [3.813, 14.507, 2.095], [9.708, 15.313, 8.483]], "Te": [[1.676, 5.12, 11.009], [0.483, 7.532, 2.129], [2.832, 12.318, 8.437], [0.572, 12.604, 11.369], [4.039, 8.089, 15.245], [15.156, 6.396, 8.2], [1.4, 0.654, 9.34], [11.416, 8.169, 6.618], [2.115, 0.541, 3.993], [3.215, 14.943, 13.271], [0.367, 13.782, 15.351], [9.153, 5.164, 12.267], [6.037, 6.967, 3.449], [6.399, 8.347, 11.85], [10.755, 0.356, 5.864], [11.746, 7.47, 13.501], [9.045, 4.585, 1.428], [7.211, 6.423, 7.459], [11.756, 13.128, 12.406], [6.943, 0.08, 7.766], [4.747, 12.345, 11.536], [9.924, 0.375, 2.074], [15.017, 4.822, 14.24], [12.312, 7.017, 2.35], [4.547, 3.421, 8.443], [4.64, 3.548, 2.492], [1.184, 1.921, 0.795], [8.363, 7.904, 15.299], [1.743, 11.174, 1.686], [6.155, 14.858, 3.594], [8.264, 12.224, 5.461], [13.623, 3.422, 2.41], [2.977, 5.767, 5.344], [3.707, 0.318, 6.211], [4.95, 9.559, 6.041], [14.658, 13.731, 6.889], [6.309, 13.836, 15.113], [8.083, 2.395, 14.394], [5.328, 4.604, 12.976], [14.747, 2.486, 5.885], [12.731, 4.825, 10.414], [10.652, 12.298, 8.318], [9.697, 11.927, 14.989], [8.767, 9.48, 10.988], [12.936, 9.789, 10.409], [0.009, 9.294, 13.995], [6.292, 10.696, 2.387], [12.773, 0.834, 9.698], [10.734, 10.893, 3.139], [8.254, 2.964, 5.111], [8.673, 14.787, 11.579], [9.342, 2.895, 8.761], [2.47, 9.078, 11.036], [1.072, 9.939, 5.426], [12.466, 1.762, 14.061], [13.499, 14.653, 3.273]]}}, "notes_on_the_results": {"why_null": "Values of youngs_modulus_gpa, bulk_modulus_gpa and shear_modulus_gpa that aren't known to be sound are left out."}, "run_times": ["melt and quench on a learned NEP in LAMMPS, and an anneal on PET-MAD-S 1.6, 6 runs (98 to 102 atoms): 943 to 1,427 s each on 4 vCPUs (AMD EPYC).", "r²SCAN+rVV10 relaxation in our DFT code, 6 runs (98 to 102 atoms): 57 to 340 s each on 8 vCPUs (AMD EPYC).", "r²SCAN optical spectrum and HSE06 levels in our DFT code, 6 runs (98 to 102 atoms): 141 to 303 s each on 16 vCPUs (AMD EPYC, Intel Xeon)."]}